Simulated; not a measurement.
{"formula": "Tl2Cu3RuF12", "space_group": "C2/m", "property": "electric field gradients and quadrupole couplings", "method": {"name": "r²SCAN+U (U = 3 eV on Cu)", "program": "dft", "known_error": "In our tests on 74 crystals, none a known magnet or with a U, 83 quadrupole couplings lay typically 10% from the measured ones, but small ones can be far off, and in four salts with nearly degenerate d orbitals Fe's Mössbauer splittings were mostly 1.6 to 3 times too large."}, "notes": ["The gradients are for atoms at rest. Vzz is the tensor's principal value of largest size. A coupling is the size of eQVzz/h, for the isotope's tabulated quadrupole moment Q (Stone, IAEA, INDC(NDS)-0833, 2021). A site's number counts its element's sites in the structure's order.", "Spin–orbit coupling is left out, which can move the gradients at and beside Tl. In our tests it moved some heavy elements' by next to nothing, and Bi's in Bi₂Se₃ by over half.", "We haven't compared a gradient at Tl with measurement, so the known error doesn't cover it.", "The gradients are those of the magnetic state, whose order, uneven filling of the orbitals or slight distortion can give a site a gradient or an asymmetry that the structure's symmetry forbids. Where it makes a site's atoms differ, the largest is given. An NQR line leaves out the hyperfine field of that order, which would split it.", "The remaining notes are on the crystal's structure and ground state.", "The magnetic orders were compared without spin–orbit coupling, which is strong on Ru, and can change which is lowest.", "r²SCAN+U can choose the wrong magnetic order, or give one to a crystal that really has none.", "Where Cu is beyond divalent, the gap and the moments can be false: r²SCAN with a U gave both to LaCuO₃, whose films are paramagnetic metals (Wang et al., arXiv:2504.07369, 2025)."], "caution": "Some of these results are doubtful; see the notes after them.", "values": {"sites": {"Tl": {"Vzz_1e21_V_per_m2": 3.39, "asymmetry": 0.29}, "Cu1": {"Vzz_1e21_V_per_m2": -22.9, "asymmetry": 0.04, "Vzz_axis": "at 89° to its shortest bond (to F)", "isotope": "63Cu", "quadrupole_coupling_size_MHz": 122, "highest_NQR_line_MHz": 61.0}, "Cu2": {"Vzz_1e21_V_per_m2": -22.6, "asymmetry": 0.13, "Vzz_axis": "at 89° to its shortest bond (to F)", "isotope": "63Cu", "quadrupole_coupling_size_MHz": 120, "highest_NQR_line_MHz": 60.3}, "Ru": {"Vzz_1e21_V_per_m2": 21.3, "asymmetry": 0.94, "isotope": "101Ru", "quadrupole_coupling_size_MHz": 237, "highest_NQR_line_MHz": 63.2}, "F1": {"Vzz_1e21_V_per_m2": 13.1, "asymmetry": 0.11}, "F2": {"Vzz_1e21_V_per_m2": 10.5, "asymmetry": 0.41}, "F3": {"Vzz_1e21_V_per_m2": 12.7, "asymmetry": 0.12}, "F4": {"Vzz_1e21_V_per_m2": 10.8, "asymmetry": 0.64}}}, "structure": {"cell": {"a": 12.164, "b": 7.129, "c": 7.758, "beta": 122.16}, "sites": [["Tl", "4i", 0.3639, 0, 0.7013], ["Cu", "2a", 0, 0, 0], ["Cu", "4e", 0.25, 0.25, 0], ["Ru", "2c", 0, 0, 0.5], ["F", "4i", 0.0795, 0, 0.3396], ["F", "4i", 0.3167, 0, 0.0409], ["F", "8j", 0.1225, 0.1934, 0.6587], ["F", "8j", 0.1235, 0.194, 0.065]], "relaxed_in": "r²SCAN+U (U = 3 eV on Cu)", "starting_structure": "a calculated one from the Alexandria database"}, "ground_state": {"method": "r²SCAN+U", "program": "dft", "energy_above_hull_meV_per_atom": 20, "magnetic_order": "ferrimagnetic", "kind_of_order_is_decided_in_this_method": false}, "notes_on_the_results": {"notes": ["By Löwdin's projections, Cu1's d orbitals hold 9.15 electrons, and dxy + dx²−y² − (dxz + dyz)/2 − dz² is −0.78, with z along the axis of Vzz; Cu2's d orbitals hold 9.14 electrons, and dxy + dx²−y² − (dxz + dyz)/2 − dz² is −0.77, with z along the axis of Vzz. These counts move charge from anions to cations, so they compare only between sites with like neighbours, and to about 0.03 electron. A positive imbalance makes Vzz more positive, but uneven p orbitals, which aren't counted, often outweigh it.", "Where the asymmetry is near 1, Vzz's sign and axis say little.", "The remaining notes are on the crystal's structure and ground state.", "The crystal's relaxation began in space group R-3m with 18 atoms in the primitive cell, and didn't keep that symmetry.", "The magnetic order is undecided, since the lowest states are too close to rank with confidence.", "The electrons with a U may settle in several states, and this is the lowest that a search found in this cell.", "The crystal has moments on Ru, which has no U, and in our tests on such compounds the gap in r²SCAN+U was typically a third of HSE06's."]}, "run_times": {"this_property": ["r²SCAN+U single point with electric field gradients (18 atoms, 200 k-points, spin-polarised): 32 s on 16 vCPUs (AMD EPYC).", "r²SCAN+U single point (18 atoms, 200 k-points, spin-polarised): 70 s on 16 vCPUs (Intel Xeon).", "Together these used 27 vCPU-minutes."]}}